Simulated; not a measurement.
{"formula": "Y3Ga9Al2", "space_group": "Immm", "property": "orbital make-up of the electronic states", "method": {"name": "r²SCAN, with Löwdin's projections of the states", "program": "our DFT code", "known_error": "In our tests on 61 crystals, our DFT code and VASP agreed within 0.05 eV on a centre and 1 point on a share nine times in ten, but another choice of orbitals often changes a share by 10 to 60% of itself, and typically moves a centre by 0.1 eV, or by 0.3 for an early metal's d and 0.7 for a metal's p."}, "notes": ["Our DFT code projects the states on free atoms' orbitals, made orthogonal by Löwdin's method, and our own script averages over energy, so counts and shares are approximate.", "A shell's centre is the mean energy of the middle 80% of its filled states, over all its element's atoms, and its marks are the means around their 10% and 90% points. Its count includes its share of the bonds, so a formally empty shell has one too.", "Energies are from the Fermi level, and states are counted down to −17 eV. A shell may have gaps between its marks, so its centre is a mean and needn't be a level. Weight in a distant band can pull a mark far out, and the centre too.", "Densities of states are of both spins, and are converged to about 5%, except beside narrow peaks and in dips. Those at the Fermi level are averaged over about 0.1 eV, so beside a steep edge they take in its tail.", "The rest of the states lies in shells that aren't named, such as most elements' outer s, or in no orbital, as between the atoms. Most metals' empty p shells aren't projected on, so their neighbours' counts and shares take in part of that weight.", "The d shell of Y is wide enough to take in part of the neighbours' states, so its weight in the filled states and at the Fermi level can be too high."], "values": {"filled_shells": {"Y 4d": {"electrons_per_atom": 2.2, "centre_eV": -2.77, "lower_mark_eV": -7.6, "upper_mark_eV": -0.6}, "Ga 4s": {"electrons_per_atom": 1.0, "centre_eV": -7.09, "lower_mark_eV": -10.6, "upper_mark_eV": -2.1}, "Ga 4p": {"electrons_per_atom": 2.1, "centre_eV": -4.06, "lower_mark_eV": -8.8, "upper_mark_eV": -1.2}, "Al 3p": {"electrons_per_atom": 2.0, "centre_eV": -4.52, "lower_mark_eV": -9.4, "upper_mark_eV": -1.2}}, "states_at_the_fermi_level_per_eV_per_atom": 0.24, "mean_states_per_eV_per_atom_in_ranges_from_the_fermi_level": {"−1.5 to 0 eV": 0.3, "−0.3 to 0 eV": 0.25, "0 to 0.3 eV": 0.31, "0 to 1.5 eV": 0.48}, "shares_at_the_fermi_level_percent": {"Ga 4p": 37, "Y 4d": 29, "Ga 4s": 17, "Al 3p": 7, "the rest": 10}, "states_at_the_fermi_level_per_eV_per_atom_of_its_element": {"Y 4d": 0.33, "Ga 4s": 0.063, "Ga 4p": 0.14, "Al 3p": 0.12}}, "structure": {"cell": {"a": 4.158, "b": 9.796, "c": 12.888}, "sites": [["Y", "2a", 0, 0, 0], ["Y", "4i", 0, 0, 0.3206], ["Ga", "2d", 0.5, 0, 0.5], ["Ga", "8l", 0, 0.2743, 0.1387], ["Ga", "8l", 0, 0.3726, 0.3325], ["Al", "4h", 0, 0.2209, 0.5]], "relaxed_in": "r²SCAN", "starting_structure": "a calculated one from the Alexandria database"}, "ground_state": {"method": "r²SCAN", "program": "our DFT code", "energy_above_hull_meV_per_atom": 31, "magnetic_order": "none"}, "notes_on_the_results": {"notes": ["Within 1.5 eV of the Fermi level the density of states, per eV and atom and averaged over about 0.1 eV, is highest (0.54) at +0.95 eV. Within 1.5 eV of the Fermi level it is lowest (0.24) at −0.35 eV."]}, "run_times": {"this_property": ["Our DFT code, r²SCAN single point with density of states (14 atoms, 9×9×9 k-mesh, 17×17×17 k-mesh for the density of states): 2.1 min on 16 vCPUs (AMD EPYC)."]}}